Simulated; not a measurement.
{"formula": "PbTe", "space_group": "Fm-3m", "property": "point defect", "of": {"defect": "interstitial H"}, "method": {"name": "r²SCAN+rVV10 supercell at one k-point, searched from several starting structures in PBEsol, corrected for its size, and set against HSE06's band edges", "program": "VASP 6.6.1, with our DFT code for the band edges and the permittivity, and pydefect 0.10.1 for the correction", "known_error": "Hydrogen's levels were 0.07 eV from measured ones on average in eight semiconductors; formation energies were 0.5 eV off for Schottky and Frenkel pairs, nearly all in halides, and a like calculation of neutral oxygen vacancies was 0.8 eV off."}, "notes": ["H₂ is taken as no richer than at 1000 K and 1 bar, and all else is at 0 K.", "Only the nearest neighbours are listed, so longer bonds may be left out.", "The remaining notes are on the crystal's structure and ground state.", "The ground state's two gaps alone don't show whether spin–orbit coupling has inverted the bands.", "Without spin–orbit coupling, the gap in r²SCAN+rVV10 of a compound of Pb, Bi or Po can be far wider than the real one, as it is in PbTe and Bi₂Te₃.", "With spin–orbit coupling a gap in r²SCAN+rVV10 is usually too narrow, unless the bands are inverted, so it needn't be nearer the real one than the gap without."], "values": {"host_band_gap_eV": 1.15, "stable_charges": [1, -1], "transition_levels": [{"charges": "+1/-1", "above_valence_band_eV": 0.75, "below_conduction_band_eV": 0.4}], "formation_energy_with_fermi_level_at_valence_band_top_eV": {"+1": 1.23, "0": 2.36, "-1": 2.73}, "formation_energy_with_fermi_level_in_mid_gap_eV": 1.8, "growth_for_these_energies": {"favours_the_defect": "most", "chemical_potentials_from_elements_at_0_K_eV": {"H": -0.71}, "in_equilibrium_with": ["H₂ gas at 1000 K and 1 bar"]}, "capture_of_a_carrier": {"charge_before": 0, "captures": "electron", "zero_phonon_line_eV": 0.79, "relaxation_energy_eV": 0.88, "mean_phonon_energy_meV": null, "huang_rhys_factor": null, "classical_barrier_to_nonradiative_capture_eV": null, "emission_peak_if_radiative_eV": null, "emission_width_at_300_K_eV": null}}, "structure": {"cell": {"a": 6.49}, "sites": [["Pb", "4a", 0, 0, 0], ["Te", "4b", 0.5, 0.5, 0.5]], "relaxed_in": "r²SCAN+rVV10", "starting_structure": "a calculated one from the Materials Project"}, "ground_state": {"method": "r²SCAN+rVV10", "program": "our DFT code", "energy_above_hull_meV_per_atom": 0, "magnetic_order": "none"}, "repeats": [{"of": "the study of a defect", "report": ["Where the record gives no value, any figure that this repeat has for it isn't a value either.", "With r²SCAN+rVV10, our DFT code recomputed the charge states that are stable or nearly so, on VASP's structures, with its own PAW files and elemental energies. The conditions of growth, the permittivity and HSE06's shift of the band edges weren't recomputed. Our DFT code's orbitals weren't examined, so VASP's runs decide which states count, and which of them move with a band edge. VASP's values are in brackets. Counting from the valence-band top, it has (+1/−1) at 0.75 eV (0.75 eV). The defect's formation energy in mid-gap is 1.81 eV (1.80 eV), and its cost as H⁺ at the valence-band top is 1.23 eV (1.23 eV), and its emission peaks at 0.00 eV (0.00 eV). The light is that of the transition that was picked from VASP's levels, and its relaxation is 0.88 eV (0.88 eV).", "The repeat doesn't remove any doubt that the notes give."], "run_times": {"this_calculation": ["Our DFT code, r²SCAN+rVV10 single point, 4 runs (1 k-point): from 15 s (54 atoms) to 49 s (55 atoms, charged cell) on 4 vCPUs (AMD EPYC), summing to 2.6 min.", "Our DFT code, r²SCAN+rVV10 single point (55 atoms, 1 k-point, spin-polarised): 28 s on 16 vCPUs (AMD EPYC).", "pydefect, finite-size charge corrections, 3 runs: 2 s each on 4 vCPUs (AMD EPYC), summing to 6 s.", "Our DFT code, r²SCAN+rVV10 single point with band energies, 2 runs (2 atoms, 7×7×7 k-mesh): 4 s (bands at 26 k-points) and 5 s (bands at 4 k-points) on 4 vCPUs (AMD EPYC).", "Together these used 19 vCPU-minutes."]}}], "notes_on_the_results": {"notes": ["Charges from +1 to −1 were calculated, in a supercell of 54 atoms whose images lie 13.8 Å apart. There, at one mean-value k-point, away from Γ, VASP relaxed eleven defect structures with PBEsol, and then, with r²SCAN+rVV10, the best at each charge that the defect held. A relaxation stops, often at its first step in the second functional, once it is predicted to gain under 4 meV more in the first or 8 meV in the second, and that gain is counted. One that runs out of steps may have up to 50 meV left. The size correction (after Kumagai and Oba) uses a static permittivity of over 200.", "Aligned by the mean electrostatic potential, HSE06's valence-band top lies 0.13 eV below r²SCAN+rVV10's, and its conduction-band bottom 0.01 eV above r²SCAN+rVV10's, whose gap is 1.02 eV with the supercell's settings. These values leave out spin–orbit coupling, which narrows the ground state's gap by 0.93 eV. Unless it is said below, a deep level stays put while those edges move, so its depth changes by that edge's shift.", "The level (+1/−1) takes more than one electron at once (negative U), and there the charge 0 lies 0.39 eV higher.", "At a charge of +1, it has 1 Te at 1.73 Å. At a charge of −1, it has 2 Pb at 2.12 Å.", "At a charge of 0 the defect can capture an electron from the conduction-band bottom, which frees 0.79 eV. The atoms then rearrange, by 17.4 amu^½ Å in mass-weighted distance, and give 0.88 eV to phonons, which is more than that, so it gives off no light. Of that relaxation, 0.03 eV is the correction for the cell's size, mostly for the ions' polarisation beyond it. The motion and its forces are only those within the cell. An atom moves by 1.5 Å or more, so that distance is too long if a like site lies nearer. By the forces that set off that motion, the phonons' mean energy is 19 meV, and so the Huang–Rhys factor is 47. The two states' parabolas cross 0.00 eV up, which is the classical barrier to capture without light. Any error in HSE06's gap passes into these energies. This capture is at the level (0/−1), 0.36 eV above the valence-band top and 0.79 eV below the conduction-band bottom. That isn't among the levels above, since the state at a charge of 0 misses being stable by 0.39 eV where it comes nearest. In that state, with one unpaired electron, it has 1 Te at 1.80 Å. One pair of parabolas doesn't describe so long a move, so the phonons' energy, the Huang–Rhys factor and the barrier can't be trusted. In our tests in GaN, this method's emission peaks were 0.15 to 0.9 eV too low.", "The remaining notes are on the crystal's structure and ground state.", "The crystal's relaxation began in space group Pnma with 8 atoms in the primitive cell, and ended within 0.03 Å of the higher symmetry of space group Fm-3m."]}, "run_times": {"this_property": ["Our DFT code, r²SCAN single point, 2 runs (2 atoms): 5 s (5×5×5 k-mesh) and 5 s (8×8×8 k-mesh) on 4 vCPUs (AMD EPYC).", "Our DFT code, r²SCAN single point with band energies, 3 runs (2 atoms): from 5 s (7×7×7 k-mesh, bands at 4 k-points) to 6 s (5×5×5 k-mesh, bands at 13 k-points) on 4 vCPUs (AMD EPYC), summing to 17 s.", "Our DFT code, HSE06 single point with band energies (2 atoms, 6×6×6 k-mesh, bands at 1 k-point): 8 s on 16 vCPUs (AMD EPYC).", "Our DFT code, r²SCAN DFPT Γ-point phonons, permittivity and Born charges with their ground state (2 atoms, 7×7×7 k-mesh, 11×11×11 k-mesh for the density and further k-points of its own for the field's response): 56 s on 4 vCPUs (AMD EPYC).", "Our DFT code, r²SCAN DFPT Γ-point phonons with their ground state (2 atoms, 11×11×11 k-mesh): 16 s on 4 vCPUs (AMD EPYC).", "pydefect, finite-size charge corrections, 13 runs: 1 to 3 s each on 4 vCPUs (AMD EPYC), summing to 26 s.", "Its runs, timed or not, include those on the perfect crystal, and any on an element, but not those behind its hull of competing phases."]}}